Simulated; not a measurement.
{"about": "The threshold displacement energy is the least kinetic energy that one atom of a crystal has to be given for a defect to be left behind. It decides which ions and electrons damage the crystal in plasma etching, ion implantation and electron microscopy, and it depends strongly on the direction of the kick.", "case": "Si, bonded to 4 Si, in Si (diamond structure), kicked in one direction (random direction 15, along [0.78 0.26 1], 25° from pointing at a bonded neighbour)", "series": ["Displacing Si, bonded to 4 Si, in Si (diamond structure), as the kick's direction (indexed in cubic axes) changes", "Displacing an atom A, bonded to 4 A, in crystals A of the diamond structure, with the kick's direction fixed (random direction 15, along [0.78 0.26 1], 25° from pointing at a bonded neighbour), as the crystal changes"], "method": "Born–Oppenheimer molecular dynamics in r²SCAN, in VASP (plane waves to 300 eV, the PAW files Si, one mean-value k-point, no spin, and Gaussian smearing of 0.1 eV), in a cell of 144 atoms at the lattice constants of r²SCAN. One atom of the relaxed crystal is given the kick, and our own velocity Verlet integrator moves the atoms on VASP's forces. Friction on the half of the atoms that lie farthest from the kick stands in for the rest of the crystal. A trajectory ends once every atom is back on a site of its own element, though not necessarily its first one, or once the damage has stopped changing. In this crystal the damage was watched for twice as long as in others, and wasn't relaxed, so it's read from the last, warm frame. Its thresholds may therefore be too low. In a test with a classical potential, 2 of the 18 vacancies that this rule found healed when they were relaxed, and one became a bond defect. In this crystal's own trajectories, some damage healed only after 0.6 to 1.2 ps, but all 16 of the thresholds' pairs that were followed to about 3 ps lasted. The kick is raised in strides of 20%, or more while no atom gets far, and the first stride that leaves damage is halved. Where an atom first went over 1.8 bonds and came back, at under two thirds of the threshold, the kicks 9.5% on either side are tried too.", "limits": "The nuclei are classical and start at rest, with no thermal or zero-point motion, which would blur the threshold. The electrons stay in their lowest state without spin, so excited states and doping play no part. The cell as a whole is neutral, though a vacancy and an interstitial in it can take opposite charges. Damage counts as lasting if it's still there at the end, however small the barrier to its healing, so much of it may not survive at room temperature. A stronger kick doesn't always leave more damage, and a narrow window of damage can be missed between the kicks that were tried, or below them.", "tests_of_the_method": "The cell's size, the friction and the rules for ending a trajectory were tested without DFT, on 180 thresholds in eight classical models of Si, diamond, SiC, GaN, CdTe, quartz and MgO, against longer runs in cells of about 4,000 atoms with no friction, and with the damage relaxed in both. Of the thresholds for any damage, 60% were the same and 86% within 20%, but 8% differed by over a factor of 1.5, and those for a vacancy and an interstitial did about as well. In the same models a search in steps of 9.5% found a lower window of damage in a tenth of the cases, a median 30% lower. The PAW files' errors at short range are from two free atoms' energy in r²SCAN, in VASP at 400 eV, less that with all electrons, in PySCF. Of 24 relaxed vacancy–interstitial pairs that were drawn at random (in Al2O3, AlN, GaAs, Ge, MgO, Si3N4, SiC, SiGe, SiO2), and run for 0.5 ps at about 250 K, 24 lasted. ", "lab_check": "In tetrahedral semiconductors this method passed its check against measurements. It sets r²SCAN's least threshold for a vacancy and an interstitial, over 10 to 16 directions, against one study's least threshold for each atom, as measured by irradiation with electrons: Si in Si, 10.4 against 12.9 eV (−19%, Loferski and Rappaport, Phys. Rev. 111, 432 (1958)); Ge in Ge, 9.52 against 14.5 eV (−34%, Loferski and Rappaport, Phys. Rev. 111, 432 (1958)); C in diamond, 31.1 against 35 eV (−11%, Phys. Rev. B 14, 3690 (1976)); C in SiC (3C), 18 against 21 eV (−14%, Limoge, C. R. Physique 9, 370 (2008)); As in GaAs, 10.4 against 10 eV (+4%, Barry et al., IEEE Trans. Nucl. Sci. 37, 1726 (1990)); P in InP, 10.4 against 8 eV (+30%, Massarani and Bourgoin, Phys. Rev. B 34, 2470 (1986)); Ga in GaN, 23.7 against 19 eV (+25%, IEEE Trans. Nucl. Sci. (2002)). The median error is 19%, against a pass mark of 25%. Of the 13 pairs whose measured values differ by a factor of 1.5 or more, 11 are in the right order, against a mark of 80%, and the error in their log ratios is 32% of those ratios' size, against a mark of 50%. Our rule for an empty site was changed after InP's first results had been seen. That is 7 of the 14 atoms that were planned, and the rest were left out for their cost and their little use in chips. Indium in InP wasn't among them, as its two measurements disagree (3 to 4 eV, and 6.7), but our 10.4 eV is at least 55% over both, and with 6.7 the pairs' order would just miss its mark. Our damage may be among any element and has to last only a picosecond or less, whereas a measurement is put down to one element, and sees only defects that last far longer.", "crystal_in_r²SCAN": {"name": "Si (diamond structure)", "axes_in_which_directions_are_indexed_Å": {"a": [5.44, 0.0, 0.0], "b": [0.0, 5.44, 0.0], "c": [0.0, 0.0, 5.44]}, "volume_per_atom_Å³": 20.12, "masses_Da": {"Si": 28.08}, "shortest_distance_between_the_supercell's_images_Å": 15.9, "the_struck_atom's_bonds_Å": {"Si": [2.36, 2.36, 2.36, 2.36]}, "the_struck_atom's_Bader_charge": 0.0, "mean_Bader_charges": {"Si": 0.0}}, "direction": {"name": "random direction 15, along [0.78 0.26 1], 25° from pointing at a bonded neighbour", "unit_vector": [0.6, 0.202, 0.774], "atoms_near_its_line": [{"element": "Si", "ahead_Å": 2.14, "aside_Å": 0.98}, {"element": "Si", "ahead_Å": 3.74, "aside_Å": 0.91}]}, "threshold_displacement_energy_in_r²SCAN": {"for_any_lasting_damage": {"eV": 19.7, "between_eV": [18.8, 20.6]}, "for_a_vacancy_and_an_interstitial": {"eV": 19.7, "between_eV": [18.8, 20.6]}, "about": "Each is the middle of the two kicks that it lies between. The second needs an empty site: one that is left over when as many sites as possible are each given an atom of their own, within 0.8 of their shortest bond, or 0.65 for an atom of another element that has a nearer site. Since this crystal's frames are warm, the atom that started on a site also fills it from within a whole bond, if it's on no other site. The second is usually sought up to three times the first, or 153 eV. The first also counts switched bonds and swapped atoms. Either counts damage among any of the crystal's elements, and not only the struck one."}, "kicks_tried_in_r²SCAN": [{"kick_eV": 6.91, "outcome": "no damage: the crystal healed", "farthest_move_of_the_struck_atom_Å": 1.09, "most_kinetic_energy_of_another_atom_eV": 3.1, "fs": 221, "steps": 62, "drift_in_energy_as_percent_of_the_kick": -0.6}, {"kick_eV": 8.29, "outcome": "no damage: the crystal healed", "farthest_move_of_the_struck_atom_Å": 1.36, "most_kinetic_energy_of_another_atom_eV": 3.5, "fs": 249, "steps": 71, "drift_in_energy_as_percent_of_the_kick": -0.1}, {"kick_eV": 9.95, "outcome": "no damage: the crystal healed", "farthest_move_of_the_struck_atom_Å": 1.83, "most_kinetic_energy_of_another_atom_eV": 4.2, "fs": 191, "steps": 60, "drift_in_energy_as_percent_of_the_kick": -0.3}, {"kick_eV": 11.9, "outcome": "no damage: the crystal healed", "farthest_move_of_the_struck_atom_Å": 2.26, "most_kinetic_energy_of_another_atom_eV": 5.0, "fs": 285, "steps": 86, "drift_in_energy_as_percent_of_the_kick": -0.4}, {"kick_eV": 14.3, "outcome": "no damage: the crystal healed", "farthest_move_of_the_struck_atom_Å": 2.59, "most_kinetic_energy_of_another_atom_eV": 6.0, "fs": 229, "steps": 76, "drift_in_energy_as_percent_of_the_kick": -0.3}, {"kick_eV": 17.2, "outcome": "no damage: the crystal healed", "farthest_move_of_the_struck_atom_Å": 2.84, "most_kinetic_energy_of_another_atom_eV": 7.1, "fs": 304, "steps": 102, "drift_in_energy_as_percent_of_the_kick": -0.5}, {"kick_eV": 18.8, "outcome": "no damage: the crystal healed", "farthest_move_of_the_struck_atom_Å": 2.94, "most_kinetic_energy_of_another_atom_eV": 7.8, "fs": 380, "steps": 125, "drift_in_energy_as_percent_of_the_kick": -0.2}, {"kick_eV": 20.6, "outcome": "damage (empty sites: 1 Si; atoms between sites or sharing one: 1 Si)", "farthest_move_of_the_struck_atom_Å": 3.02, "most_kinetic_energy_of_another_atom_eV": 8.4, "fs": 741, "steps": 191, "drift_in_energy_as_percent_of_the_kick": -0.2}], "course_of_the_weakest_damaging_kick_in_r²SCAN": {"kick_eV": 20.6, "columns": ["fs", "the struck atom's distance from its site, Å", "its kinetic energy, eV", "the cell's potential energy, eV"], "rows": [[3.82, 0.45, 18.83, 1.74], [4.81, 0.56, 17.66, 2.85], [8.03, 0.89, 12.15, 7.47], [12.1, 1.19, 7.27, 7.99], [16.85, 1.46, 6.71, 5.21], [24.37, 1.85, 5.53, 6.99], [37.51, 2.44, 3.54, 10.33], [55.03, 2.88, 0.96, 14.62], [81.7, 3.02, 0.08, 17.11]], "highest_potential_energy": {"eV": 17.99, "as_percent_of_the_kick": 87, "fs": 101.6, "the_struck_atom's_distance_from_its_site_Å": 2.9}, "most_kinetic_energy_of_another_atom": {"element": "Si", "eV": 8.41, "fs": 18.3}, "closest_approaches_Å": {"Si–Si": 1.64}, "error_of_the_PAW_files_for_two_free_atoms_that_close_as_percent_of_the_kick": {"Si–Si": -0.3}}, "what_it_leaves_in_r²SCAN": {"kick_eV": 20.6, "the_struck_atom_ends": "on its own site, 0.9 Å from its start", "empty_sites": [{"element": "Si", "from_the_struck_atom's_site_Å": 2.36}], "atoms_out_of_place": 1, "those_atoms": [{"atom": "another Si (number 19)", "moved_Å": 4.58, "nearest_site": "Si", "from_that_site_Å": 2.26, "from_the_nearest_empty_site_or_its_periodic_image_Å": 4.58, "neighbours_Å": [["Si", 2.34], ["Si", 2.42], ["Si", 2.48], ["Si", 2.58], ["Si", 2.71], ["Si", 2.76]]}], "atoms_that_took_a_like_atom's_site": 0}, "energies_by_method": {"about": "Single points in VASP, without spin, on the r²SCAN structures from the kick of 20.6 eV, each less the perfect cell's energy in the same method. They show how far the methods agree on the energies behind the threshold, and aren't thresholds themselves.", "potential_energy_of_its_highest_frame": {"r²SCAN": {"eV": 17.99}, "PBEsol": {"eV": 15.16, "percent_over_r²SCAN": -15.7}, "RPBE": {"eV": 16.16, "percent_over_r²SCAN": -10.1}, "HSE06": {"eV": 18.6, "percent_over_r²SCAN": 3.4}, "with_other_settings": {"r²SCAN on four k-points": {"eV": 17.86, "percent_over_r²SCAN": -0.7}}, "the_methods_agree_on_its_sign": true}}, "projectiles_from_r²SCAN's_threshold_for_any_damage": {"about": "The least energy with which each could hand a free atom of this element 19.7 eV, in one head-on collision. These aren't a real ion's thresholds: it loses energy on its way in and pushes on several atoms at once, but in a compound can hand on more by way of another element's atom.", "ions_eV": {"H": 147.0, "He": 45.1, "B": 24.5, "F": 20.5, "Ar": 20.3, "As": 24.8, "Xe": 33.9}, "electron_keV": 209.0}, "further_tests": ["When the r²SCAN trajectory of the kick of 20.6 eV was followed further, the crystal still had a vacancy after 3.7 ps."], "structures": {"about": "Lengths are in Å, positions are Cartesian, and atoms are counted from 0.", "primitive_cell": {"symbols": ["Si", "Si"], "cell": [[0.0, 2.72, 2.72], [2.72, 0.0, 2.72], [2.72, 2.72, 0.0]], "positions": [[4.0801, 4.0801, 4.0801], [0.0, 0.0, 0.0]]}, "struck_atom_of_the_primitive_cell": 0, "supercell_in_primitive_vectors": [[-5, 2, 2], [-2, 5, -1], [-1, -2, -2]], "struck_atom_of_the_supercell": {"number": 0, "starts_at": [12.24, -17.68, -4.08]}, "supercell_after_the_kick_of_20.6_eV": {"symbols": ["Si", "Si", "Si", "Si", "Si", "Si", "Si", "Si", "Si", "Si", "Si", "Si", "Si", "Si", "Si", "Si", "Si", "Si", "Si", "Si", "Si", "Si", "Si", "Si", "Si", "Si", "Si", "Si", "Si", "Si", "Si", "Si", "Si", "Si", "Si", "Si", "Si", "Si", "Si", "Si", "Si", "Si", "Si", "Si", "Si", "Si", "Si", "Si", "Si", "Si", "Si", "Si", "Si", "Si", "Si", "Si", "Si", "Si", "Si", "Si", "Si", "Si", "Si", "Si", "Si", "Si", "Si", "Si", "Si", "Si", "Si", "Si", "Si", "Si", "Si", "Si", "Si", "Si", "Si", "Si", "Si", "Si", "Si", "Si", "Si", "Si", "Si", "Si", "Si", "Si", "Si", "Si", "Si", "Si", "Si", "Si", "Si", "Si", "Si", "Si", "Si", "Si", "Si", "Si", "Si", "Si", "Si", "Si", "Si", "Si", "Si", "Si", "Si", "Si", "Si", "Si", "Si", "Si", "Si", "Si", "Si", "Si", "Si", "Si", "Si", "Si", "Si", "Si", "Si", "Si", "Si", "Si", "Si", "Si", "Si", "Si", "Si", "Si", "Si", "Si", "Si", "Si", "Si", "Si"], "cell": [[10.8802, -8.1601, -8.1601], [10.8802, -8.1601, 8.1601], [-10.8802, -8.1601, -8.1601]], "positions": [[12.93, -17.45, -3.6], [8.22, -21.77, -8.13], [17.7, -15.02, -1.43], [13.54, -18.97, -5.43], [6.8, -12.26, -9.52], [2.78, -16.34, -13.63], [9.5, -12.19, -6.8], [5.41, -16.28, -10.82], [9.67, -15.09, -4.08], [5.39, -18.98, -8.17], [12.17, -12.28, -4.09], [8.21, -16.36, -8.1], [12.45, -15.13, -1.37], [8.23, -19.05, -5.5], [14.82, -12.24, -1.37], [11.15, -16.49, -5.19], [17.69, -9.5, -1.36], [13.55, -13.61, -5.49], [17.74, -12.18, 1.4], [16.23, -13.63, -0.11], [20.56, -9.5, 1.43], [16.16, -13.68, -2.81], [3.72, -9.59, -9.71], [-0.02, -13.61, -13.55], [6.67, -9.5, -6.87], [2.78, -13.6, -11.01], [9.55, -6.83, -6.78], [5.35, -10.96, -10.82], [6.82, -12.2, -4.11], [2.74, -16.3, -8.18], [9.5, -9.49, -4.11], [5.51, -13.57, -8.13], [12.3, -6.84, -4.07], [8.09, -10.84, -8.24], [9.6, -12.32, -1.45], [5.42, -16.34, -5.47], [12.23, -9.49, -1.38], [8.28, -13.67, -5.35], [14.96, -6.69, -1.34], [10.88, -10.84, -5.44], [12.22, -12.16, 1.38], [8.23, -16.3, -2.73], [14.92, -9.52, 1.36], [11.03, -13.78, -2.71], [17.72, -6.8, 1.39], [13.44, -10.79, -2.85], [17.73, -9.54, 4.07], [13.47, -13.53, 0.03], [1.25, -9.57, -6.75], [-2.7, -13.49, -10.92], [3.94, -6.86, -6.77], [0.19, -10.68, -10.82], [4.08, -9.46, -4.08], [-0.08, -13.7, -8.18], [6.81, -6.82, -4.08], [2.67, -10.93, -8.1], [9.64, -3.9, -4.07], [5.26, -8.24, -8.27], [6.78, -9.5, -1.35], [2.73, -13.65, -5.42], [9.46, -6.8, -1.4], [5.38, -10.84, -5.43], [12.19, -4.07, -1.51], [8.12, -8.17, -5.49], [6.93, -12.24, 1.32], [2.75, -16.29, -2.69], [9.47, -9.5, 1.34], [5.43, -13.57, -2.75], [12.22, -6.79, 1.33], [8.19, -10.85, -2.71], [14.99, -4.14, 1.43], [10.85, -8.17, -2.73], [12.24, -9.46, 4.14], [8.25, -13.64, -0.08], [14.97, -6.83, 4.08], [10.84, -10.85, -0.08], [17.7, -6.8, 6.74], [13.6, -10.83, 2.77], [-1.34, -6.82, -6.79], [-5.45, -10.92, -10.88], [1.29, -6.74, -4.09], [-2.69, -10.87, -8.15], [4.04, -4.1, -4.05], [0.07, -8.13, -8.18], [1.38, -9.56, -1.36], [-2.76, -13.57, -5.42], [4.05, -6.79, -1.33], [0.02, -10.92, -5.42], [6.81, -4.04, -1.34], [2.61, -8.22, -5.47], [9.57, -1.29, -1.36], [5.45, -5.43, -5.35], [4.08, -9.52, 1.3], [0.02, -13.65, -2.75], [6.75, -6.8, 1.4], [2.78, -10.85, -2.74], [9.56, -4.11, 1.36], [5.45, -8.11, -2.71], [6.71, -9.47, 4.06], [2.79, -13.55, 0.02], [9.5, -6.81, 4.03], [5.48, -10.93, -0.02], [12.28, -4.1, 4.07], [8.13, -8.1, 0.0], [12.3, -6.76, 6.84], [8.06, -10.79, 2.72], [14.98, -4.06, 6.78], [10.86, -8.16, 2.71], [-1.45, -3.99, -4.06], [-5.4, -8.18, -8.18], [-1.38, -6.8, -1.35], [-5.47, -10.93, -5.42], [1.35, -4.08, -1.33], [-2.72, -8.14, -5.41], [4.09, -1.37, -1.37], [-0.06, -5.4, -5.43], [1.3, -6.92, 1.45], [-2.74, -10.89, -2.72], [4.06, -4.1, 1.34], [0.01, -8.16, -2.73], [6.81, -1.38, 1.39], [2.7, -5.43, -2.71], [3.72, -6.96, 4.14], [-0.01, -10.95, -0.03], [6.74, -4.09, 4.15], [2.69, -8.17, 0.02], [9.53, -1.38, 4.08], [5.47, -5.4, 0.0], [9.51, -4.13, 6.75], [5.35, -8.14, 2.78], [12.2, -4.12, 9.49], [8.19, -8.25, 5.28], [-1.39, -1.34, -1.35], [-5.39, -5.45, -5.52], [1.39, -1.35, 1.35], [-2.75, -5.45, -2.7], [4.12, 1.35, 1.33], [-0.01, -2.68, -2.66], [4.11, -1.36, 4.11], [0.01, -5.49, 0.06], [6.74, 1.38, 4.11], [2.73, -2.71, 0.0], [4.12, 4.05, 3.92], [0.01, 0.01, -0.02]]}}, "run_times": ["r²SCAN relaxation of the crystal's own cell in VASP (2 atoms): 25 s on 16 vCPUs (AMD EPYC).", "r²SCAN relaxation in VASP (144 atoms): 186 s on 32 vCPUs (AMD EPYC).", "a leg of a r²SCAN trajectory in VASP, 10 runs (144 atoms): 1,020 to 3,652 s each on 32 vCPUs (AMD EPYC, Intel Xeon).", "single points in VASP (r²SCAN, PBEsol, RPBE), 2 runs (144 atoms): 143 to 149 s each on 32 vCPUs (Intel Xeon).", "single point in VASP (r²SCAN), 2 runs (144 atoms): 184 to 341 s each on 32 vCPUs (AMD EPYC, Intel Xeon).", "single points in VASP (r²SCAN, HSE06), 2 runs (144 atoms): 1,165 to 1,216 s each on 32 vCPUs (AMD EPYC).", "r²SCAN single point in VASP, with Bader's charges by critic2 (144 atoms): 74 s on 32 vCPUs (AMD EPYC)."]}